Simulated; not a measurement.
{"formula": "Mn2VO6", "space_group": "P4_2/mnm", "property": "refractive index and optical absorption", "method": {"name": "r²SCAN+U by independent particles, moved to HSE06's gap, without excitons, local fields, phonons or spin–orbit coupling", "program": "dft", "known_error": "We have no test on magnets, and in our tests on 54 other crystals with direct gaps over 1.2 eV, it missed the refractive index measured below the gap by 3% on average."}, "notes": ["HSE06 can hold up moments and open a false gap in a compound that is really a metal, as many with one d electron or a mixed valence are.", "The onsets share the error of HSE06's gap. In our tests on 44 magnetic insulators of 3d metals, HSE06 missed the measured gap, mostly an edge of absorption, by 0.7 eV on average, and was usually too wide.", "Coordinates of k are in the reciprocal axes of the conventional cell.", "The remaining notes are on the crystal's structure and ground state.", "In our tests on oxides, the gap in r²SCAN with a U missed measured ones by 0.5 eV on average, and was about as often too wide as too narrow.", "r²SCAN+U can choose the wrong magnetic order, or give one to a crystal that really has none."], "caution": "Some of these results are doubtful; see the notes after them.", "structure": {"cell": {"a": 4.432, "c": 8.703}, "sites": [["Mn", "4e", 0, 0, 0.3331], ["V", "2a", 0, 0, 0], ["O", "4f", 0.305, 0.305, 0], ["O", "8j", 0.3051, 0.3051, 0.3328]], "relaxed_in": "r²SCAN+U (U = 1.7 eV on Mn and 1 eV on V)", "starting_structure": "a calculated one from the Alexandria database"}, "values": {"refractive_index_at_long_wavelengths": 3.02, "electronic_permittivity": 9.14, "refractive_index_at_589_nm": 2.78, "refractive_index_at_589_nm_by_polarisation": {"across c": 2.47, "along c": 3.37}, "birefringence_at_long_wavelengths": 0.013, "birefringence_at_589_nm": 0.9, "abbe_number": null, "onset_of_direct_absorption_at_1_per_μm_eV": 1.69, "onset_above_band_gap_eV": 0.47, "onset_of_direct_absorption_at_10_per_μm_eV": 1.72, "direct_absorption_at_589_nm_per_μm": 14, "efficiency_of_an_ideal_solar_cell_0.5_μm_thick_by_direct_absorption_percent": 19.0}, "ground_state": {"method": "r²SCAN+U", "program": "dft", "energy_above_hull_meV_per_atom": 16, "magnetic_order": "ferromagnetic"}, "notes_on_the_results": {"notes": ["Every transition is moved up by 1.19 eV, which makes the least direct gap 1.69 eV, as in HSE06. The band gap in HSE06 is 1.21 eV, and without phonons nothing is absorbed between the two.", "The transition across r²SCAN+U's least direct gap, at a point near k = (0.24, 0.19, 0.5), is forbidden or nearly so: its Kane energy 2|p|²/m is under 0.01 eV. No transition at that point up to 3.0 eV higher has a mean Kane energy of 1 eV. But absorption is strong just above that gap, so the transition across the least direct gap doesn't describe the edge.", "Up to 9 eV, the mean ε₂, smoothed, has peaks of 8.0 at 1.9 eV, 5.5 at 2.5 eV, 10 at 4.5 eV and 5.2 at 8.6 eV.", "Light of 589 nm lies above the direct gap, so the index there is the real part of a complex one, which we haven't tested and which can change fast with the wavelength. The mean index doesn't rise from 656 nm to 486, where it is 3.67 and 2.87, so it has no Abbe number.", "Sunlight (AM1.5G) offers 39.3 mA/cm² above the band gap of 1.21 eV, of which a film 500 nm thick on a mirror, with no reflection at its front, absorbs 22.8 by direct transitions. With only the radiative loss of a perfect absorber with that gap, a film's efficiency would be 19.0%. With so indirect a gap a real film also absorbs with a phonon's help, as silicon does, and could be far more efficient. That is as uncertain as the absorption near the edge.", "The shift exceeds the gap that it corrects, so the strength of the absorption near the edge is uncertain. Where that absorption is strong, the index is uncertain too, even at long wavelengths. In a magnet one shift for all transitions is crude, and those within an ion's own shell, which colour many such crystals, are missing.", "The remaining notes are on the crystal's structure and ground state.", "The gap depends on the magnetic order: on the k-points of the final runs in r²SCAN+U, an order with opposed spins at +15.6 meV per Mn or V atom has a gap about 0.4 eV wider than the given order's."]}, "run_times": {"this_property": ["HSE06 single point with band energies (18 atoms, 75 k-points, bands at 7 k-points, spin-polarised): 62 s on 16 vCPUs (AMD EPYC).", "r²SCAN+U single point with independent-particle optics, 2 runs (18 atoms, 288 k-points, spin-polarised): 25 s (1 k-point for the optics, 51 empty bands) and 5.8 min (73 empty bands) on 16 vCPUs (AMD EPYC).", "Together these used 1.9 vCPU-hours."]}}